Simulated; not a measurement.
{"formula": "Ag5Zn", "space_group": "R32", "property": "electric field gradients and quadrupole couplings", "method": {"name": "r²SCAN", "program": "dft", "known_error": "In our tests on 74 crystals, 83 quadrupole couplings of various elements lay typically 10% from the measured ones, and within 25% four times in five, though small ones can be far off."}, "notes": ["The gradients are for atoms at rest. Vzz is the tensor's principal value of largest size. A coupling is the size of eQVzz/h, for the isotope's tabulated quadrupole moment Q (Stone, IAEA, INDC(NDS)-0833, 2021). A site's number counts its element's sites in the structure's order."], "caution": "Some of these results are doubtful; see the notes after them.", "structure": {"cell": {"a": 4.968, "c": 14.106}, "sites": [["Ag", "6c", 0, 0, 0.1658], ["Ag", "9d", 0.663, 0, 0], ["Zn", "3b", 0, 0, 0.5]], "relaxed_in": "r²SCAN", "starting_structure": "a guess, made by putting other elements into another crystal's structure, and relaxing or resizing it with learned potentials"}, "values": {"sites": {"Ag1": {"Vzz_1e21_V_per_m2": -0.81, "asymmetry": 0.0}, "Ag2": {"Vzz_1e21_V_per_m2": 1.57, "asymmetry": 0.58}, "Zn": {"Vzz_1e21_V_per_m2": 0.42, "asymmetry": 0.0, "Vzz_axis": "along c", "isotope": "67Zn", "quadrupole_coupling_size_MHz": 1.24, "highest_NQR_line_MHz": 0.373}}}, "ground_state": {"method": "r²SCAN", "program": "dft", "energy_above_hull_meV_per_atom": 15, "magnetic_order": "none"}, "notes_on_the_results": {"notes": ["At Zn, a coarser mesh of k-points changes the gradient by 15%.", "At Ag1 and Ag2, a coarser mesh of k-points may change the gradient by up to a quarter, or by 0.04 × 10²¹ V/m² where it is small."]}, "run_times": {"this_property": ["r²SCAN single point with electric field gradients (6 atoms, 17×17×17 k-mesh): 40 s on 16 vCPUs (Intel Xeon).", "r²SCAN single point with electric field gradients (6 atoms, 13×13×13 k-mesh): 84 s on 4 vCPUs (Intel Xeon).", "Together these used 16 vCPU-minutes."]}}